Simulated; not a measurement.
{"formula": "BaSn2O3", "space_group": "C2", "property": "second-order optical susceptibility", "method": {"name": "r²SCAN perturbation theory to third order, for the electrons at low frequency with the ions held", "program": "The DFT code, with our own scripts for the figures over directions", "known_error": "In our tests on 17 crystals with gaps over 1.5 eV in r²SCAN, a main entry was typically 15% from the one measured with infrared light and at worst 3 times it, in NaNO₂, and small entries were far rougher."}, "notes": ["The response has local fields but no excitons, and keeps r²SCAN's own gap, which is about 2.1 eV on its k-mesh, though a mesh can miss the band edges.", "d is half of χ⁽²⁾, in Voigt's notation with x along a, y along b and z normal to both. Symmetry, and Kleinman's at low frequency, gives the entries that aren't listed, and all change sign in the inverted crystal.", "A powder's d is Kurtz and Perry's root mean square over orientations, which ignores phase matching. The largest d is a size, without its sign.", "Where a cation has a lone pair, as Pb, Bi and Sn can, r²SCAN can greatly overstate the polar distortion, as it did in PbTiO₃ and Sn₂P₂S₆.", "The values leave out spin–orbit coupling.", "The remaining notes are on the crystal's structure and ground state.", "The gap in r²SCAN is typically 20 to 30% too narrow, by our tests."], "caution": "The crystal's structure or ground state is in some doubt; see the notes after the results.", "values": {"powder_d_pm_per_V": 4.59, "largest_d_with_pump_and_harmonic_polarised_alike_pm_per_V": 7.7, "light_polarised_for_that_d": "at θ = 64° from z and φ = 71° from x", "d_pm_per_V": {"d22": -7.32, "d14": -2.94, "d23": -2.55, "d16": -0.14}, "refractive_indices_for_light_polarised": {"at θ = 67° from z and φ = 180° from x": 2.215, "along b": 2.227, "at θ = 23° from z and φ = 0° from x": 2.254}, "miller_ratio_pm_per_V": 0.073}, "structure": {"cell": {"a": 10.731, "b": 5.851, "c": 8.148, "beta": 92.01}, "sites": [["Ba", "2a", 0, 0, 0], ["Ba", "2b", 0, -0.0066, 0.5], ["Sn", "4c", 0.1772, 0.5013, 0.7225], ["Sn", "4c", 0.1781, 0.4699, 0.1982], ["O", "4c", 0.1396, 0.8496, 0.7587], ["O", "4c", 0.1401, 0.1289, 0.2627], ["O", "4c", 0.163, 0.3767, 0.9549]], "relaxed_in": "r²SCAN", "starting_structure": "a calculated one from the Open Quantum Materials Database"}, "ground_state": {"method": "r²SCAN", "program": "dft", "energy_above_hull_meV_per_atom": 92, "magnetic_order": "none"}, "notes_on_the_results": {"notes": ["Miller's ratio is the powder's d over the cube of the mean linear susceptibility. The run bounds its own numerical error at 0.05 pm/V in an entry of d.", "The remaining notes are on the crystal's structure and ground state.", "Another structure of this formula, one from OQMD in space group C2/c, lies 8 meV per atom below the crystal."]}, "run_times": {"this_property": ["r²SCAN DFPT Raman tensors and χ⁽²⁾ with their ground state (12 atoms, 48 k-points, 144-point k-mesh for the density and further k-points of its own for the field's response): 91 s on 16 vCPUs (AMD EPYC)."]}}